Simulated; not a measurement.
{"formula": "CaYCuAu", "space_group": "Amm2", "property": "Bader charges", "method": {"name": "r²SCAN, with Bader's analysis of the density", "program": "our DFT code", "known_error": "In our tests on over 100 crystals, our DFT code's and VASP's mean charges of an element differed by 0.01 e in the median, and by about 0.3 e at most, in perchlorates, where our DFT code's match a calculation with all the electrons."}, "notes": ["A Bader charge is not an oxidation state: in a salt it's usually smaller, and in an alloy it also counts how the atoms share the space.", "Our own script averages the atoms' charges, and gives any maximum of the density on a bond between two like atoms of a non-metal or metalloid to those atoms.", "Electrons between the atoms, as in an electride, count as an atom's unless the density has a maximum there.", "The values leave out spin–orbit coupling."], "structure": {"cell": {"a": 4.456, "b": 3.909, "c": 10.737}, "sites": [["Ca", "2a", 0, 0, 0], ["Y", "2b", 0.5, 0, 0.2811], ["Cu", "2a", 0, 0, 0.7192], ["Au", "2b", 0.5, 0, 0.5699]], "relaxed_in": "r²SCAN", "starting_structure": "a calculated one from the Alexandria database"}, "values": {"mean_charges_e": {"Ca": 1.35, "Y": 1.59, "Cu": -1.19, "Au": -1.75}, "mean_basin_volumes_Å3": {"Ca": 14.3, "Y": 18.5, "Cu": 26.8, "Au": 34.0}}, "ground_state": {"method": "r²SCAN", "program": "our DFT code", "energy_above_hull_meV_per_atom": 58, "magnetic_order": "none"}, "run_times": {"this_property": ["Our DFT code, r²SCAN single point with Bader charges (4 atoms, 2,352 k-points): 52 s on 4 vCPUs (AMD EPYC)."]}}